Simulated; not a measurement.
{"formula": "Nb14PtSn", "space_group": "Cmmm", "property": "orbital make-up of the electronic states", "method": {"name": "r²SCAN, with Löwdin's projections of the states", "program": "our DFT code", "known_error": "In our tests on 61 crystals, our DFT code and VASP agreed within 0.05 eV on a centre and 1 point on a share nine times in ten, but another choice of orbitals often changes a share by 10 to 60% of itself, and typically moves a centre by 0.1 eV, or by 0.3 for an early metal's d and 0.7 for a metal's p."}, "notes": ["Our DFT code projects the states on free atoms' orbitals, made orthogonal by Löwdin's method, and our own script averages over energy, so counts and shares are approximate.", "A shell's centre is the mean energy of the middle 80% of its filled states, over all its element's atoms, and its marks are the means around their 10% and 90% points. Its count includes its share of the bonds, so a formally empty shell has one too.", "Energies are from the Fermi level, and states are counted down to −12 eV, or −17 for Nb 4d, Sn 5s and Sn 5p. A shell may have gaps between its marks, so its centre is a mean and needn't be a level. Weight in a distant band can pull a mark far out, and the centre too.", "Densities of states are of both spins, and are converged to about 5%, except beside narrow peaks and in dips. Those at the Fermi level are averaged over about 0.1 eV, so beside a steep edge they take in its tail.", "The rest of the states lies in shells that aren't named, such as most elements' outer s, or in no orbital, as between the atoms. Most metals' empty p shells aren't projected on, so their neighbours' counts and shares take in part of that weight.", "These states are calculated without spin–orbit coupling, which would split Pt 5d and Sn 5p."], "values": {"filled_shells": {"Nb 4d": {"electrons_per_atom": 4.2, "centre_eV": -1.78, "lower_mark_eV": -3.8, "upper_mark_eV": -0.4}, "Pt 5d": {"electrons_per_atom": 8.8, "centre_eV": -4.06, "lower_mark_eV": -4.7, "upper_mark_eV": -1.8}, "Sn 5s": {"electrons_per_atom": 1.2, "centre_eV": -8.46, "lower_mark_eV": -9.1, "upper_mark_eV": -3.8}, "Sn 5p": {"electrons_per_atom": 2.9, "centre_eV": -3.33, "lower_mark_eV": -5.2, "upper_mark_eV": -0.8}}, "states_at_the_fermi_level_per_eV_per_atom": 0.9, "mean_states_per_eV_per_atom_in_ranges_from_the_fermi_level": {"−1.5 to 0 eV": 1.29, "−0.3 to 0 eV": 1.05, "0 to 0.3 eV": 0.86, "0 to 1.5 eV": 0.7}, "shares_at_the_fermi_level_percent": {"Nb 4d": 82, "Pt 5d": 2, "Sn 5p": 2, "the rest": 13}, "states_at_the_fermi_level_per_eV_per_atom_of_its_element": {"Nb 4d": 0.85, "Pt 5d": 0.34, "Sn 5s": 0.041, "Sn 5p": 0.26}}, "structure": {"cell": {"a": 6.843, "b": 9.207, "c": 9.137}, "sites": [["Nb", "2a", 0, 0, 0], ["Nb", "2b", 0.5, 0, 0], ["Nb", "4e", 0.25, 0.25, 0], ["Nb", "4f", 0.25, 0.25, 0.5], ["Nb", "8n", 0, 0.2458, 0.2564], ["Nb", "8o", 0.2598, 0, 0.2479], ["Pt", "2c", 0.5, 0, 0.5], ["Sn", "2d", 0, 0, 0.5]], "relaxed_in": "r²SCAN", "starting_structure": "a calculated one from the Alexandria database"}, "ground_state": {"method": "r²SCAN", "program": "our DFT code", "energy_above_hull_meV_per_atom": 50, "magnetic_order": "none"}, "notes_on_the_results": {"notes": ["Within 1.5 eV of the Fermi level the density of states, per eV and atom and averaged over about 0.1 eV, is highest (1.51) at −1.25 eV. Within 1.5 eV of the Fermi level it is lowest (0.56) at the upper end of that range."]}, "run_times": {"this_property": ["Our DFT code, r²SCAN single point with density of states (16 atoms, 196 k-points, 1,152-point k-mesh for the density of states): 49 s on 16 vCPUs (AMD EPYC)."]}}